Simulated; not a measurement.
{"formula": "WO(PO4)", "space_group": "Pna2_1", "property": "spontaneous polarisation and its reversal", "method": {"name": "r²SCAN+U (U = 3 eV on W), with a search for a non-polar structure from which the Berry phase could be followed, at 0 K", "program": "The DFT code, with our own scripts for that search", "known_error": "The error of these figures isn't known, since our tests against measurement counted no such run."}, "notes": ["The values leave out spin–orbit coupling.", "The remaining notes are on the crystal's structure and ground state.", "A real form can lie above another if it is made at high pressure or temperature. DFT can also misrank two forms, as r²SCAN puts rutile above anatase, and hcp Co above bcc.", "The gap in r²SCAN+U may be too narrow, but a U on Mo or W can also open a gap in a crystal that is really a metal.", "The magnetic orders were compared without spin–orbit coupling, which is strong on W, and can change which is lowest.", "r²SCAN+U can choose the wrong magnetic order, or give one to a crystal that really has none.", "A U can give moments to a compound with one d electron that really has none, as it does the metal SrVO₃, and VO₂, whose ions really pair."], "caution": "Some of these results are doubtful; see the notes after them.", "structure": {"cell": {"a": 11.3, "b": 6.602, "c": 5.256}, "sites": [["W", "4a", 0.0614, 0.1677, 0], ["P", "4a", 0.1558, 0.47, 0.4924], ["O", "4a", 0.0074, 0.0213, 0.3054], ["O", "4a", 0.0868, 0.667, 0.5157], ["O", "4a", 0.1189, 0.3218, 0.7006], ["O", "4a", 0.1328, 0.371, 0.232], ["O", "4a", 0.213, 0.0133, 1.0199]], "relaxed_in": "r²SCAN+U (U = 3 eV on W)", "starting_structure": "a measured one from the Crystallography Open Database"}, "values": {"spontaneous_polarisation_μC_per_cm2": null, "switching_barrier_upper_bound_meV_per_atom": null, "polar_well_depth_upper_bound_meV_per_atom": null, "ideal_switching_field_upper_bound_MV_per_cm": null}, "ground_state": {"method": "r²SCAN+U", "program": "dft", "energy_above_hull_meV_per_atom": 6, "magnetic_order": "ferromagnetic"}, "notes_on_the_results": {"notes": ["No polarisation or barrier is given. The reference is a non-polar structure halfway to the reversed crystal, but the electrons' state and its Berry phase couldn't be followed smoothly to it. Each atom is taken straight to a nearby place of its kind in the reversed copy, so routes on which a group turns far, and most on which layers slide, aren't tried.", "Relaxed with its symmetry held, the reference has space group Pnma, and came out 14.4 meV per atom above the crystal.", "With its own axes and origin, it has a = 11.287 Å, b = 5.275 Å and c = 6.683 Å, with W at 4c (0.0603, 0.25, 0.168), P at 4c (0.3443, 0.25, 0.9716), O at 4a (0, 0, 0), O at 4c (0.2125, 0.25, 0.0158), O at 4c (0.4128, 0.25, 0.1677) and O at 8d (0.1253, 0.5134, 0.3495).", "The calculations for this reference didn't settle, so no depth is given for the polar well.", "With a U this crystal's electrons have several states, which weren't searched again in the reference. That could therefore lie lower, so its energy, the well's depth and the field aren't given as values. Where a reference slides back into the crystal, it is relaxed again from a symmetric filling of the orbitals, which can leave it tens of meV per atom too high.", "The remaining notes are on the crystal's structure and ground state.", "The crystal lies 6 meV per atom above another structure of this formula, one from the Materials Project in space group P2_12_12_1."]}, "run_times": {"this_property": ["r²SCAN+U relaxation, 2 runs (28 atoms, 48 k-points, spin-polarised): 4.0 min (9 steps) and 12 min (20 steps) on 16 vCPUs (AMD EPYC).", "r²SCAN+U single point, 2 runs (28 atoms, 108 k-points, spin-polarised): 51 s to 3.2 min each on 16 vCPUs (AMD EPYC).", "r²SCAN+U single point with band energies, 4 runs (28 atoms, 108 k-points, spin-polarised): from 1.9 min (bands at 10 k-points) to 2.5 min (bands at 85 k-points) on 16 vCPUs (AMD EPYC), summing to 8.2 min.", "r²SCAN+U single point with Berry-phase polarisation, 7 runs (28 atoms, 60 k-points, spin-polarised): 91 s to 2.0 min each on 16 vCPUs (AMD EPYC), summing to 12 min.", "Together these used 11 vCPU-hours."]}}